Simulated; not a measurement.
{"formula": "LiCe3S6", "space_group": "Cmc2_1", "property": "band gap", "method": {"name": "HSE06, without phonons or spin–orbit coupling", "program": "dft", "known_error": "We have no test on such magnets, and in our tests on 44 magnetic insulators of 3d metals HSE06 missed the measured gap by 0.7 eV on average."}, "notes": ["HSE06's band edges were sought on its k-mesh, at points where the ground state's bands lie at or near their edges, and where its own levels pointed to a narrower gap. So a place that symmetry doesn't fix is usually taken from those bands, and is only rough.", "Coordinates of k are in the reciprocal axes of the conventional cell.", "The remaining notes are on the crystal's structure and ground state.", "r²SCAN leaves the 4f electron of trivalent Ce at the Fermi level, which can make an insulator a metal. A partly filled 4f shell has several states in r²SCAN, and a calculation can end in one that is up to 0.1 eV per atom above the lowest.", "r²SCAN can choose the wrong magnetic order, or give one to a crystal that really has none."], "caution": "The crystal's structure or ground state is in some doubt; see the notes after the results.", "values": {"band_gap_eV": 0.5, "gap_type": "indirect, but nearly direct", "valence_top_at": "Γ", "conduction_bottom_at": "near k = (0.53, 0.03, 0)", "least_direct_gap_eV": 0.53, "least_direct_gap_at": "zone-boundary point k = (0.5, 0.5, 0)", "sizes_of_the_largest_moments_within_atomic_spheres_μB": {"Ce": 0.65, "S": 0.11}}, "structure": {"cell": {"a": 10.753, "b": 13.24, "c": 6.688}, "sites": [["Li", "4a", 0, 0.1909, 0], ["Ce", "4a", 0, 0.3914, 0.3789], ["Ce", "8b", 0.1799, 0.1048, 0.4681], ["S", "4a", 0, 0.0276, 0.183], ["S", "4a", 0, 0.2289, 0.6345], ["S", "8b", 0.1599, 0.4723, 0.6709], ["S", "8b", 0.1683, 0.2693, 0.1956]], "relaxed_in": "r²SCAN", "starting_structure": "a calculated one from the Alexandria database"}, "ground_state": {"method": "r²SCAN", "program": "dft", "energy_above_hull_meV_per_atom": 26, "band_gap_eV": 0.18, "magnetic_order": "antiferromagnetic", "kind_of_order_is_decided_in_this_method": false}, "notes_on_the_results": {"notes": ["The remaining notes are on the crystal's structure and ground state.", "The magnetic order is undecided, since the lowest states are too close to rank with confidence."]}, "run_times": {"this_property": ["HSE06 single point with band energies, 3 runs (20 atoms, 3×3×3 k-mesh, spin-polarised): from 20 min (bands at 7 k-points) to 30 min (bands at 14 k-points) on 16 vCPUs (AMD EPYC), summing to 70 min.", "HSE06 single point with band energies (20 atoms, 3×3×3 k-mesh, bands at 8 k-points, spin-polarised): 53 min on 32 vCPUs (Intel Xeon).", "PBEsol+U single point, with its SCF unconverged, 2 runs (20 atoms, 8 k-points, spin-polarised): 7.6 to 16 min each on 4 vCPUs (Intel Xeon).", "PBEsol+U single point, 2 runs (20 atoms, 8 k-points, spin-polarised): 12 to 20 min each on 4 vCPUs (Intel Xeon).", "PBEsol+U search for the lowest filling of the orbitals (20 atoms, 8 k-points, spin-polarised, light settings): 11 min on 16 vCPUs (Intel Xeon).", "Together these used 54 vCPU-hours."]}}